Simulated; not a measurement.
{"material": "amorphous Si₅₀Mg₃₁Ti₁₀Y₉ oxynitride with 32% N", "family": "silicate, aluminate and oxynitride glasses", "design": {"Al": 0, "Mg": 31, "Sr": 0, "La": 0, "Y": 9, "Sc": 0, "Ta": 0, "Ti": 10, "nitrogen": 32}, "nominal_atomic_percent": {"Si": 20.68, "Mg": 12.82, "Ti": 4.13, "Y": 3.72, "O": 39.88, "N": 18.77}, "method": "A learned potential (a NEP fitted to r²SCAN) cooled 16 melts of about 400 atoms from 3898 K at 7 K/ps in LAMMPS. Anions were kept from pairing in the melts, and any percentage of N in the name is of the anions. The densities and neighbours are the potential's, at 300 K, over the 16 that stayed amorphous. The mean coordination counts the anions around a cation, which lie within 2.7 Å of Mg, 2.1 Å of Si, 2.55 Å of Ti and 3 Å of Y, or 0.1 Å more for nitrogen. The neighbours are counted in the same way. The rest are means over small cells, which the potential quenched faster. r²SCAN in the DFT code relaxed the atoms without spin, in a cell whose volume the potential had set, and HSE06 was run on the result. A gap lies between a cell's highest filled and lowest empty levels at Γ, so tail and defect states count. The formation energy is from the elements' crystals and O₂ and N₂ molecules, with no correction. The quench is many orders of magnitude faster than any real melt's, and the glass has no hydrogen or pores, so a deposited film may be denser or lighter. This composition may crystallise, unmix or lose nitrogen when it is really melted.", "check_against_measurements": {"summary": "This method's density was compared with 56 measurements on bulk silicate, aluminate and oxynitride glasses, of which 23 were new after the potential's last refit. It was 4% low on average and 11% low at worst, in the only glass with Ta, and a change between two glasses was off by 3.7% (root mean square). Only one glass had Ti, and every one with nitrogen also had Mg, Sr, Sc, Y or La. The number density is the same quantity over the known mean mass, so it has the same errors. No deposited film was compared, and nor was any gap, formation energy or coordination number.", "properties": {"density": {"bar": "met", "least_change_taken_as_resolved": "8%"}, "number density": {"bar": "met", "least_change_taken_as_resolved": "8%"}}}, "density_g_per_cm3": {"mean": 3.109, "standard_error": 0.008}, "atoms_per_nm3": {"mean": 80.601, "standard_error": 0.21}, "mean_coordination": {"mean": 4.574, "standard_error": 0.012}, "formation_energy_ev_per_atom": {"mean": -2.394, "standard_error": 0.005}, "r2scan_gap_ev": {"mean": 2.375, "standard_error": 0.139}, "hse06_gap_ev": {"mean": 3.487, "standard_error": 0.14}, "each_glass_density_g_per_cm3": [3.092, 3.041, 3.111, 3.088, 3.117, 3.097, 3.117, 3.112, 3.114, 3.163, 3.081, 3.156, 3.117, 3.131, 3.147, 3.055], "neighbours": {"Mg": {"O": {"number": 3.646, "distance_angstrom": 2.095}, "N": {"number": 1.17, "distance_angstrom": 2.217}}, "Si": {"O": {"number": 2.212, "distance_angstrom": 1.652}, "N": {"number": 1.791, "distance_angstrom": 1.722}}, "Ti": {"O": {"number": 2.864, "distance_angstrom": 1.974}, "N": {"number": 2.049, "distance_angstrom": 2.006}}, "Y": {"O": {"number": 4.971, "distance_angstrom": 2.382}, "N": {"number": 1.565, "distance_angstrom": 2.495}}}, "small_cells": {"asked": 6, "relaxed": 6, "with_hse06": 6, "whose_relaxation_ended_early": 0, "with_crystalline_order": 0}, "run_times": ["a learned potential's quench at 7 K/ps in LAMMPS, 4 melts to a run, 4 runs (399 to 401 atoms): 3,083 to 6,578 s each on 4 vCPUs (AMD EPYC).", "a learned potential's quench of 6 small cells in LAMMPS (80 atoms): 399 s on 4 vCPUs (AMD EPYC).", "r²SCAN relaxation, 6 runs (79 to 80 atoms): 25 to 108 s each on 16 vCPUs (Intel Xeon).", "r²SCAN single point, 6 runs (79 to 80 atoms): 6 to 28 s each on 16 vCPUs (Intel Xeon).", "HSE06 single point, 6 runs (79 to 80 atoms): 18 to 34 s each on 16 vCPUs (Intel Xeon)."]}